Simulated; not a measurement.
{"material": "amorphous SiO₂/largely crystalline HfO₂ with an oxide layer of 75% Ba and 25% Sc", "family": "dipole layers between amorphous silica and largely crystalline hafnia", "design": {"dopant": "Ba", "codopant": "Sc", "share": 25}, "added_cations_1e14_per_cm2": {"Ba": 5.44, "Sc": 1.81}, "method": "Learned potentials made this structure. NEP89 quenched the two films, and PET-MAD relaxed them, and then, with every mass set to 25 u, melted the middle of the stack at 5000 K, held it at 3200 K for 4.5 ps, cooled it to 1400 K in 9 ps and then to 100 K, and relaxed it. r²SCAN at 500 eV (PAW, Γ point, dipole correction) then relaxed it for up to 12 steps, towards 0.12 eV/Å. Atoms tagged 0 stayed where the potentials put them, and those tagged 2 moved as one body. The undoped stacks' and crystalline oxides' values were calculated beforehand in the DFT code, with the same PAW files. A threshold shift is the vacuum step of a blank, which is the same stack with a layer of HfO₂, less this stack's.", "check_against_measurements": "This method missed its check: for six elements, differences between mean shifts were 0.32 V off, where 0.25 was allowed and predicting no change gives 0.44. That supports a large change's direction, and not its size. The other quantities are unchecked. No measured shift was compared for Ba. Measured with Sc alone, in other stacks: −0.05 V for a whole film of its oxide, with fixed charge taken out (Adachi et al., ECS Transactions 11(4), 157, 2007).", "limits": "There is no silicon channel, gate metal or fixed charge, and the layer was put at the interface by hand. The potentials have no explicit long-range electrostatics. PET-MAD's energies favour large dipoles more than r²SCAN's do, so it probably exaggerates differences between layers. The slab's free faces can set its gap. The melt's height is fixed by an assumed volume for each oxide, which the added thickness mostly repeats.", "note": "This is one small glass. Its step scatters from glass to glass by 0.6 to 1.2 V, depending on the layer, so only the mean of many is a prediction. A state's shares are as the DFT code divides it among the atoms, and another division would give other shares.", "zero_of_the_shifts": "The blank only adds HfO₂ to HfO₂, which should shift nothing, yet its vacuum step lies 0.26 ± 0.05 V from that of the stack with no layer, for an unknown cause. So the zero of these shifts is unsure by about that much, and those from the blank were mostly more negative than the measured ones.", "threshold_shift_of_all_cells_V": {"mean": -1.13, "standard_error": 0.088, "cells": 126, "mean_from_the_stack_with_no_layer": -0.873}, "r2SCAN": {"vacuum_step_hafnia_less_silica_eV": -1.504, "slab_gap_eV": 3.897, "highest_filled_state_shares": {"Si": 0.01, "O": 0.95, "Hf": 0.03, "Sc": 0.0, "Ba": 0.02}, "lowest_empty_state_shares": {"Si": 0.0, "O": 0.4, "Hf": 0.6, "Sc": 0.0, "Ba": 0.0}, "threshold_shift_V": -0.101, "largest_force_left_eV_per_angstrom": 0.07, "dopants": {"Ba": {"effective_coordination_number": 5.43, "oxygen_bond_angstrom": 2.678, "share_of_its_oxygens_on_Si": 0.6, "share_of_its_oxygens_on_Hf": 0.56}, "Sc": {"effective_coordination_number": 5.12, "oxygen_bond_angstrom": 2.05, "share_of_its_oxygens_on_Si": 0.2, "share_of_its_oxygens_on_Hf": 0.8}}, "Si_O_Si_bridges": 42, "oxygens_on_one_Si": 12, "O_O_bonds": 0}, "structure_from_the_learned_potentials": {"cell_angstrom": [10.5, 10.5, 30.0], "elements": "Si Si O O Si O O Si O Si Si Si O O O O Si Si O O O O Si O O O O O Si O Si O O O O O Si O Si O Si O O O O O O O O O Si O Si Si Si Si O Si O O O O O Si Si O O O O O O Si O Hf O Hf O O O O O O O O O Hf O Hf Hf O O O O O O Hf Hf O Hf Hf O O O O O O Hf Hf O Hf Hf Hf O O Hf O Hf O O Hf O Hf O O Hf Hf O Hf O O O O O O Hf O O O O Hf O Hf O O O Sc Ba Ba O O O Ba Ba O O Ba O Ba O Sc O", "tags": "01100001000110100010110101011010010101101011100000010111000111101101010122212111112121121221121211112112222111212221222222221211222111221122111111111111111111111", "positions_angstrom": [[4.136, 7.156, 6.538], [7.296, 9.608, 12.443], [7.671, 3.085, 11.472], [8.192, 3.64, 8.856], [0.783, 10.255, 6.19], [3.46, 0.611, 9.222], [5.888, 6.121, 8.756], [4.269, 6.253, 11.943], [10.328, 5.417, 8.134], [1.398, 2.364, 6.683], [1.23, 7.497, 6.109], [8.956, 8.803, 17.452], [8.092, 8.23, 11.762], [1.045, 3.868, 6.259], [2.846, 2.769, 10.42], [9.166, 0.664, 9.055], [3.33, 0.616, 7.614], [4.938, 7.411, 9.153], [5.06, 6.17, 13.328], [4.761, 0.127, 7.075], [5.653, 2.036, 12.878], [8.539, 10.047, 16.524], [5.347, 4.935, 7.734], [2.854, 0.493, 11.902], [4.253, 4.158, 8.643], [10.07, 9.123, 18.687], [7.31, 9.97, 7.291], [1.298, 6.298, 10.062], [9.095, 7.091, 11.123], [4.71, 5.647, 6.419], [8.618, 3.877, 10.409], [0.608, 2.029, 8.064], [0.932, 1.259, 5.554], [0.997, 0.856, 10.257], [3.703, 7.352, 8.097], [4.31, 4.768, 11.23], [5.804, 9.42, 7.359], [5.484, 2.463, 10.288], [1.012, 4.42, 13.883], [8.168, 1.87, 6.909], [10.386, 1.674, 9.43], [9.794, 10.191, 6.786], [5.962, 9.133, 13.113], [7.216, 0.44, 11.453], [2.72, 6.795, 12.255], [0.265, 6.257, 5.665], [1.03, 7.616, 7.738], [5.348, 8.243, 6.291], [2.071, 10.156, 7.208], [5.714, 8.797, 8.863], [7.937, 3.423, 7.282], [9.989, 2.932, 10.41], [8.584, 0.428, 7.533], [2.626, 1.148, 10.504], [4.241, 3.554, 10.164], [1.316, 6.229, 11.692], [6.418, 3.913, 7.106], [10.377, 4.962, 6.572], [2.784, 7.264, 5.681], [4.692, 7.296, 10.737], [10.432, 7.072, 12.073], [8.684, 5.462, 10.916], [6.572, 0.775, 15.35], [0.256, 6.779, 8.903], [6.448, 1.953, 11.52], [10.295, 3.38, 13.97], [2.973, 2.084, 6.985], [9.523, 7.556, 9.612], [0.846, 8.879, 5.339], [1.256, 4.72, 12.282], [8.918, 4.305, 6.328], [8.112, 0.396, 15.176], [3.505, 0.32, 24.597], [10.125, 7.318, 23.134], [5.991, 2.069, 22.834], [8.236, 5.426, 20.563], [5.989, 5.568, 22.841], [4.688, 7.276, 21.069], [0.957, 1.206, 17.372], [9.788, 3.851, 21.044], [9.92, 7.409, 20.923], [1.57, 2.304, 19.988], [0.74, 9.066, 22.842], [9.462, 2.225, 18.964], [0.737, 5.569, 22.847], [0.694, 6.956, 19.293], [8.381, 5.046, 15.967], [2.212, 2.069, 24.226], [0.638, 2.249, 15.662], [8.754, 3.817, 24.602], [8.714, 2.074, 22.638], [7.342, 7.266, 20.53], [2.395, 10.444, 19.765], [3.467, 2.076, 22.642], [7.456, 0.247, 20.245], [10.125, 3.818, 23.131], [3.482, 1.932, 20.455], [2.095, 3.694, 14.88], [8.492, 4.098, 17.628], [8.363, 2.003, 20.613], [5.99, 9.067, 22.838], [9.241, 7.591, 16.49], [9.57, 5.485, 18.989], [3.466, 9.066, 22.645], [3.503, 3.818, 24.6], [8.712, 5.567, 22.645], [2.211, 5.567, 24.23], [3.698, 9.076, 20.49], [7.232, 3.644, 20.483], [8.509, 8.996, 20.476], [2.211, 9.067, 24.229], [0.622, 0.626, 19.165], [8.754, 0.321, 24.592], [8.752, 7.318, 24.604], [7.46, 9.067, 24.226], [7.071, 5.341, 18.598], [10.128, 0.319, 23.125], [6.312, 3.817, 24.652], [3.462, 5.567, 22.644], [7.462, 2.069, 24.222], [3.502, 7.317, 24.599], [4.878, 0.319, 23.127], [6.315, 0.32, 24.652], [1.062, 3.817, 24.658], [3.456, 5.73, 20.55], [7.46, 5.567, 24.229], [4.471, 5.749, 18.817], [5.411, 3.919, 18.281], [1.065, 0.319, 24.652], [1.062, 7.32, 24.662], [6.312, 7.319, 24.654], [0.038, 3.939, 17.154], [4.632, 0.354, 21.045], [9.934, 0.271, 20.942], [4.874, 3.818, 23.126], [8.714, 9.064, 22.644], [4.248, 3.845, 20.907], [2.294, 7.612, 20.232], [0.74, 2.07, 22.838], [4.875, 7.316, 23.128], [4.896, 4.186, 16.484], [5.999, 7.222, 18.6], [4.832, 8.832, 18.919], [4.43, 2.224, 18.76], [1.477, 0.893, 14.615], [10.347, 5.932, 16.251], [6.636, 3.408, 14.702], [10.494, 0.974, 12.695], [0.799, 5.894, 14.568], [6.997, 2.834, 17.557], [7.683, 8.601, 18.462], [4.038, 0.322, 13.984], [6.078, 0.344, 17.902], [8.354, 10.023, 13.732], [5.736, 7.334, 16.713], [7.062, 7.242, 14.64], [9.141, 1.623, 15.209], [3.412, 6.055, 15.797], [1.66, 5.22, 19.811], [0.415, 3.75, 19.307], [1.232, 6.786, 17.424]]}, "structure_after_r2SCAN": {"cell_angstrom": [10.5, 10.5, 30.0], "elements": "Si Si O O Si O O Si O Si Si Si O O O O Si Si O O O O Si O O O O O Si O Si O O O O O Si O Si O Si O O O O O O O O O Si O Si Si Si Si O Si O O O O O Si Si O O O O O O Si O Hf O Hf O O O O O O O O O Hf O Hf Hf O O O O O O Hf Hf O Hf Hf O O O O O O Hf Hf O Hf Hf Hf O O Hf O Hf O O Hf O Hf O O Hf Hf O Hf O O O O O O Hf O O O O Hf O Hf O O O Sc Ba Ba O O O Ba Ba O O Ba O Ba O Sc O", "tags": "01100001000110100010110101011010010101101011100000010111000111101101010122212111112121121221121211112112222111212221222222221211222111221122111111111111111111111", "positions_angstrom": [[4.136, 7.156, 6.538], [7.193, 9.517, 12.357], [7.62, 3.007, 11.442], [8.192, 3.64, 8.856], [0.783, 10.255, 6.19], [3.46, 0.611, 9.222], [5.888, 6.121, 8.756], [4.222, 6.201, 11.922], [10.328, 5.417, 8.134], [1.398, 2.364, 6.683], [1.23, 7.497, 6.109], [8.684, 8.649, 17.389], [8.014, 8.153, 11.703], [1.045, 3.868, 6.259], [2.841, 2.735, 10.439], [9.166, 0.664, 9.055], [3.33, 0.616, 7.614], [4.938, 7.411, 9.153], [4.999, 6.098, 13.316], [4.761, 0.127, 7.075], [5.546, 1.916, 12.768], [8.26, 9.866, 16.43], [5.347, 4.935, 7.734], [2.808, 0.402, 11.867], [4.253, 4.158, 8.643], [9.778, 8.982, 18.623], [7.31, 9.97, 7.291], [1.299, 6.303, 10.058], [9.05, 7.035, 11.095], [4.71, 5.647, 6.419], [8.592, 3.823, 10.418], [0.608, 2.029, 8.064], [0.932, 1.259, 5.554], [0.982, 0.832, 10.24], [3.703, 7.352, 8.097], [4.3, 4.72, 11.219], [5.804, 9.42, 7.359], [5.472, 2.427, 10.208], [0.797, 4.307, 13.797], [8.168, 1.87, 6.909], [10.384, 1.675, 9.428], [9.794, 10.191, 6.786], [5.851, 9.03, 13.001], [7.149, 0.353, 11.371], [2.669, 6.713, 12.284], [0.265, 6.257, 5.665], [1.03, 7.616, 7.738], [5.348, 8.243, 6.291], [2.071, 10.156, 7.208], [5.714, 8.797, 8.863], [7.937, 3.423, 7.282], [9.973, 2.909, 10.419], [8.584, 0.428, 7.533], [2.603, 1.117, 10.496], [4.231, 3.516, 10.143], [1.258, 6.186, 11.682], [6.418, 3.913, 7.106], [10.377, 4.962, 6.572], [2.784, 7.264, 5.681], [4.632, 7.264, 10.729], [10.39, 7.055, 12.04], [8.644, 5.408, 10.927], [6.414, 0.701, 15.242], [0.256, 6.779, 8.903], [6.4, 1.869, 11.444], [10.165, 3.17, 13.811], [2.973, 2.084, 6.985], [9.495, 7.52, 9.597], [0.846, 8.879, 5.339], [1.145, 4.667, 12.229], [8.918, 4.305, 6.328], [7.945, 0.284, 15.1], [3.126, 0.174, 24.522], [9.746, 7.172, 23.058], [5.612, 1.923, 22.758], [7.92, 5.283, 20.473], [5.61, 5.422, 22.765], [4.357, 7.132, 20.996], [0.665, 1.035, 17.307], [9.447, 3.705, 20.968], [9.577, 7.255, 20.847], [1.271, 2.158, 19.916], [0.361, 8.92, 22.766], [9.167, 2.088, 18.882], [0.359, 5.423, 22.771], [0.39, 6.811, 19.235], [8.161, 4.864, 15.89], [1.833, 1.923, 24.15], [0.483, 2.131, 15.609], [8.375, 3.671, 24.526], [8.336, 1.928, 22.562], [7.011, 7.115, 20.429], [2.095, 10.305, 19.678], [3.089, 1.93, 22.566], [7.138, 0.104, 20.127], [9.746, 3.672, 23.055], [3.181, 1.786, 20.37], [1.873, 3.658, 14.857], [8.227, 3.922, 17.558], [8.051, 1.853, 20.524], [5.611, 8.921, 22.763], [9.004, 7.418, 16.465], [9.276, 5.325, 18.908], [3.087, 8.92, 22.569], [3.124, 3.672, 24.524], [8.333, 5.421, 22.57], [1.832, 5.421, 24.155], [3.394, 8.935, 20.4], [6.918, 3.495, 20.354], [8.178, 8.846, 20.398], [1.832, 8.921, 24.153], [0.32, 0.484, 19.096], [8.375, 0.175, 24.516], [8.373, 7.172, 24.528], [7.081, 8.921, 24.151], [6.786, 5.198, 18.475], [9.749, 0.173, 23.049], [5.934, 3.671, 24.576], [3.084, 5.421, 22.568], [7.083, 1.923, 24.146], [3.124, 7.171, 24.523], [4.499, 0.173, 23.052], [5.936, 0.174, 24.576], [0.684, 3.671, 24.582], [3.15, 5.584, 20.464], [7.081, 5.421, 24.153], [4.182, 5.595, 18.73], [5.129, 3.772, 18.178], [0.686, 0.173, 24.576], [0.683, 7.174, 24.586], [5.933, 7.173, 24.578], [-0.196, 3.781, 17.106], [4.314, 0.208, 20.971], [9.59, 0.141, 20.87], [4.495, 3.672, 23.051], [8.335, 8.918, 22.568], [3.929, 3.697, 20.846], [1.993, 7.476, 20.134], [0.361, 1.924, 22.763], [4.496, 7.17, 23.052], [4.614, 4.038, 16.389], [5.698, 7.072, 18.494], [4.542, 8.688, 18.835], [4.146, 2.081, 18.678], [1.411, 0.802, 14.603], [10.117, 5.749, 16.212], [6.379, 3.342, 14.61], [10.462, 0.729, 12.663], [0.475, 5.766, 14.472], [6.716, 2.681, 17.458], [7.395, 8.448, 18.375], [3.989, 0.165, 13.922], [5.784, 0.194, 17.785], [8.214, 9.917, 13.67], [5.466, 7.241, 16.603], [6.963, 7.161, 14.593], [9.03, 1.453, 15.17], [3.186, 5.962, 15.668], [1.335, 5.085, 19.798], [0.127, 3.609, 19.254], [0.984, 6.604, 17.39]]}, "run_times": ["melt and quench of 2 cells with the learned potential PET-MAD, 64 runs (161 atoms): 2,143 to 4,355 s each on 4 vCPUs (AMD EPYC, Intel Xeon).", "r²SCAN relaxation, 127 runs (161 atoms): 105 to 1,159 s each on 16 vCPUs (AMD EPYC, Intel Xeon).", "HSE06 single point, 4 runs (161 atoms): 403 to 1,160 s each on 16 vCPUs (AMD EPYC, Intel Xeon)."]}